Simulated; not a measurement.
{"subject": "Segregation of C as an interstitial to the Σ5 (310)[001] symmetric tilt boundary of CuAl2 (θ phase)", "series": ["Guests as interstitials at the Σ5 (310)[001] symmetric tilt boundary of CuAl2 (θ phase), in which the guest changes", "C as an interstitial at the grain boundaries of CuAl2 (θ phase), in which the boundary changes"], "method": "Plane-wave PAW r²SCAN, at a cutoff of 450 eV, with no spin–orbit coupling, zero-point energy or entropy. The periodic cell has 168 sites and one guest for every 0.91 nm² of the boundary, 9.6 Å from its images. Its size is fixed, and its second boundary, whose atoms are held, is 13.4 Å away. The learned potential PET-MAD proposed forms at the boundary from 78 starts. r²SCAN relaxed 6 of those forms, mostly the likeliest to be lowest. The perfect crystal, in a cell of 96 sites, was searched likewise. The potential also started the guest on the host's sites, with that atom pushed into a hole or onto the face, and in further holes. Forms that DFT found lower from those are included. Throughout, the perfect crystal included, the guest is an added atom. It may prefer another sort of site, which isn't compared here. A guest beside a vacancy wasn't tried, and a large one may lie lower there. Relaxations ran to 0.015 eV/Å, looser than the program's default, on 4 k-points with a Gaussian smearing of 0.25 eV. Each energy is a single point on 23 k-points, at a smearing of 0.15 eV, with a search for lower electronic states, extrapolated to no smearing. In those the program solves a few k-points and interpolates to the rest, which isn't its default, and the search's trials take a coarser mesh. The other cells' meshes are about as dense. The other methods are such single points on r²SCAN's lowest structures, scaled to their own volume of CuAl2: PBEsol (390 eV, lengths × 1.0011) and RPBE (390 eV, lengths × 1.0199). Neighbours are an element's atoms up to 1.25 times as far as its nearest. A Bader charge is left out where the program warned that the basins are ill-defined. A segregation energy is a form's energy less that of the guest's lowest form in the perfect crystal, so a negative one means that the boundary binds it. Whether the guest would dissolve or precipitate isn't tested.", "known_errors": "In our tests on 6 cases in conducting compounds, twice the area moved the lowest segregation energy by 0.03 eV on average (3% of the mean size, and at most 0.05 eV), and the change in the work of separation by 0.02 eV on average (2% of the mean size, and at most 0.03 eV). Harder searches on other potentials found a form over 0.05 eV lower, in the bulk or at the boundary, in 1 of 20 random cases, and on the faces in 1 of 20. The wider cells were of NiAl, RuAl and TiN, the searches were in those, ZrN and TaN, and neither had a silicide or an antisite. An added guest in a conducting compound has many forms. ", "lab_check": "Too few measurements could be compared to pass or fail our segregation energies in conducting compounds. Against the only one, a loosely measured free energy in NiAl, r²SCAN bound the guest too strongly, by 438% of the measured size.", "clean_boundary": {"method": "r²SCAN", "crystal": "θ phase", "sigma": 5, "disorientation_deg": 36.87, "energy_J_m2": 0.273, "excess_volume_A": 0.07, "work_of_separation_J_m2": 2.49, "roomiest_hole_radius_A": 1.96, "roomiest_hole_radius_in_the_bulk_A": 1.85, "repeat_in_coincidence_cells": 1, "found_by": "A search of 829 trials on interatomic potentials, ranked by the learned PET-MAD, varied the grains' slide, the boundary's number of atoms and its repeat, at the crystal's composition. r²SCAN relaxed the lowest candidates, and this is the lowest of those that ended soundly, or the simplest that ties with it."}, "in_the_perfect_crystal": [{"form": "interstitial", "r²SCAN": {"nearest_site_of_the_clean_cell_A": 1.79, "guest_to_neighbours_A": {"Al": [1.95, 1.95, 1.96, 1.96]}, "guest_Voronoi_volume_A3": 10.8, "largest_move_of_the_host_A": 0.16, "guest_Bader_charge_e": -2.75}}], "at_the_boundary": [{"form": "interstitial, 0.7 Å from the plane", "such_places_per_nm2": 8.78, "r²SCAN": {"nearest_site_of_the_clean_cell_A": 1.61, "guest_to_neighbours_A": {"Al": [1.99, 1.99, 2.01, 2.06, 2.07]}, "guest_Voronoi_volume_A3": 10.2, "largest_move_of_the_host_A": 0.71, "guest_Bader_charge_e": -3.09, "segregation_energy_eV": -0.29}}, {"form": "interstitial, on the plane", "such_places_per_nm2": 2.2, "r²SCAN": {"nearest_site_of_the_clean_cell_A": 1.62, "guest_to_neighbours_A": {"Al": [1.93, 1.98, 1.99, 2.11, 2.12]}, "guest_Voronoi_volume_A3": 10.4, "largest_move_of_the_host_A": 0.32, "guest_Bader_charge_e": -3.12, "segregation_energy_eV": -0.18}}, {"form": "interstitial, 0.3 Å from the plane", "such_places_per_nm2": 4.39, "r²SCAN": {"nearest_site_of_the_clean_cell_A": 1.61, "guest_to_neighbours_A": {"Al": [1.93, 1.95, 2.01, 2.13, 2.25]}, "guest_Voronoi_volume_A3": 10.7, "largest_move_of_the_host_A": 0.82, "segregation_energy_eV": -0.18}}, {"form": "interstitial, 2.8 Å from the plane", "such_places_per_nm2": 8.78, "r²SCAN": {"nearest_site_of_the_clean_cell_A": 1.77, "guest_to_neighbours_A": {"Al": [1.94, 1.95, 1.96, 1.96]}, "guest_Voronoi_volume_A3": 10.9, "largest_move_of_the_host_A": 0.18, "guest_Bader_charge_e": -2.76, "segregation_energy_eV": -0.09}}], "lowest_form": {"segregation_energy_eV": {"r²SCAN": -0.29, "PBEsol": -0.28, "RPBE": -0.24}, "agreement": "The methods agree on the sign. In r²SCAN, PBEsol and RPBE the boundary binds the guest. They span 0.05 eV, or 17% of the largest."}, "cohesion": {"method": "The cell is parted at a cut whose work is within 3% of the least that was found for the clean boundary, by 13 Å of vacuum, with a dipole correction, and relaxed. The change in the work of separation is the guest's energy on the faces less that in its lowest form at the boundary (Rice and Wang's measure), so a positive one strengthens it and a negative one embrittles it. This is ideal brittle parting, with no plasticity, and it matters only as far as the guest gathers there. r²SCAN relaxed 7 of the potential's forms on the faces.", "lab_check": "Too few measurements could be compared to pass or fail our changes to cohesion in conducting compounds. r²SCAN had the right sign for 0 of 2 guests that mechanical tests find to strengthen NiAl's boundaries, or for 2 of 2 with the guest left where the cut finds it. No other compound was checked.", "doubts": ["Some of these results are doubtful; see the notes after them."], "with_the_guest_in_its_lowest_form_on_or_just_under_either_face": {"form": "added, 0.6 Å beneath the outermost plane of a face that ends in Al and Cu, though open to the vacuum, with an atom or more of the host on another's site", "r²SCAN": {"site_without_the_guest": {"neighbours": "2 Cu at a mean 2.57 Å and 8 Al at a mean 2.93 Å"}, "guest_to_the_pushed_atom_A": 4.47, "guest_off_that_site_A": 1.46, "guest_to_neighbours_A": {"Al": [1.99, 2.01, 2.04, 2.08, 2.11]}, "largest_move_of_the_host_but_for_the_pushed_atom_A": 2.05, "change_in_work_function_eV": -0.18, "segregation_energy_eV": -0.81}}, "with_the_guest_left_where_that_cut_finds_it": {"form": "added, 0.6 Å beneath the outermost plane of a face that ends in Al and Cu, though open to the vacuum", "r²SCAN": {"guest_to_neighbours_A": {"Al": [1.95, 2.02, 2.07, 2.09, 2.09]}, "largest_move_of_the_host_A": 1.67, "guest_Bader_charge_e": -3.19, "change_in_work_function_eV": 0.0}, "change_in_work_of_separation_eV_per_guest": {"r²SCAN": -0.35, "PBEsol": -0.39, "RPBE": -0.24}}, "notes_on_the_results": {"doubts": ["In a form that counts on the faces, the pushed Al atom lies 4.5 Å from the guest. So they're nearly two separate defects, which may gain more by parting further than was allowed."]}}, "structure": {"about": "The lowest form at the boundary, relaxed in r²SCAN, in Å, from the guest outwards. The boundary is normal to z.", "cell": [[9.599, 0.0, 0.0], [-2.4, 9.489, 0.0], [0.0, 0.0, 26.702]], "atoms": "C 0.00 0.00 0.00; Al -1.31 0.49 1.41; Al 1.28 -1.27 0.86; Al 1.08 0.25 -1.68; Al -1.15 -1.54 -0.75; Al 0.95 1.72 0.66; Cu -0.09 2.55 -1.38; Al -1.32 0.87 -2.97; Al 1.15 0.15 3.17; Al -1.26 -1.98 2.43; Cu -0.08 -1.45 -3.11; Cu -0.01 -3.47 0.73; Cu 2.35 2.38 -1.22; Cu -0.08 2.36 2.75; Al 1.13 -3.10 -1.52; Al 3.53 0.81 0.69; Cu -2.45 2.44 -1.34; Al -3.62 -1.18 0.76; Al -1.25 3.67 0.70; Al -3.66 0.20 -1.56; Al 3.58 -1.68 -0.77; Al -3.56 1.79 0.68; Cu 2.33 -1.42 -3.02; Cu -2.45 -1.42 -3.04; Cu 2.35 2.29 2.62; Cu -2.42 -3.40 0.72; Cu 2.37 -3.47 0.75; Cu -2.45 2.34 2.74; Al 1.18 -3.16 3.03; Al 1.13 2.64 -3.53; Al 3.58 -1.72 2.31; Al 3.54 0.84 -2.86; Al -1.28 0.75 4.39; Al 1.13 0.18 -4.66; Al -3.68 0.13 3.08; Cu -0.06 -1.52 4.61; Al 1.22 4.61 -0.91; Al -3.62 -3.09 -1.51; Al -1.28 -3.67 -3.37; Al -1.32 4.08 -2.86; Al 3.55 3.75 0.73; Al 1.18 4.54 2.39; Cu 2.35 -1.50 4.59; Cu -2.47 -1.51 4.59; Cu -4.89 2.40 -1.24; Al -1.28 -1.17 -5.34; Al 3.54 0.80 4.37; Al 1.14 2.59 4.94; Al 1.13 -2.96 -4.74; Al -3.67 -3.18 3.02; Al -3.69 2.64 -3.52; Cu 4.73 -1.43 -3.05; Al -1.28 2.07 -5.34; Cu 4.78 -3.40 0.75; Al -3.66 0.18 -4.66; Al -3.66 4.58 -0.92; Al -1.26 3.95 4.28; Al 3.52 4.00 -2.79; Cu -4.90 2.31 2.65; Al 3.52 -3.65 -3.36; Al -1.26 -3.76 4.82; Al 1.14 0.14 6.14; Al -3.65 4.52 2.35; Al 3.53 -1.17 -5.30; Cu -0.08 4.30 -5.03; Al 3.53 2.05 -5.26; Al -3.67 -2.94 -4.73; Al -3.68 2.57 4.95; Cu 4.73 -1.49 4.57; Al 3.53 3.91 4.24; Cu -0.06 0.46 -6.89; Cu 2.32 4.31 -5.01; Al 1.14 -3.04 6.24; Al 3.54 -3.73 4.83; Al -1.27 -1.22 6.84; Cu -2.49 4.30 -5.06; Al -3.66 0.15 6.14; Al -1.27 2.00 6.76; Al 1.14 2.71 -6.62; Cu 2.34 0.46 -6.88; Cu -2.47 0.46 -6.90; Al 1.14 -1.78 -7.17; Al -1.27 -3.56 -6.59; Cu -0.06 4.23 6.49; Al 3.54 -1.22 6.83; Al -3.67 -3.03 6.23; Al 3.54 1.99 6.74; Al -3.68 2.70 -6.63; Cu 2.33 4.23 6.46; Cu -2.47 4.23 6.48; Cu -4.88 4.30 -5.01; Al -3.66 -1.78 -7.17; Al 3.54 -3.55 -6.57; Cu -0.06 0.42 8.36; Cu -4.87 0.46 -6.88; Al 1.14 2.66 8.09; Al -1.27 4.56 -7.27; Cu 2.35 0.43 8.37; Al -1.26 -1.07 -8.54; Cu -2.45 0.42 8.37; Al -1.25 2.12 -8.41; Al 1.15 -1.81 8.64; Al -1.26 -3.63 8.05; Cu -4.86 4.23 6.48; Al 1.15 0.73 -9.10; Al 3.53 4.56 -7.25; Al -3.66 2.66 8.09; Al 3.55 -1.07 -8.54; Al 3.55 2.12 -8.40; Cu -0.06 -3.30 -8.84; Al 3.54 -3.62 8.04; Al -3.65 -1.81 8.63; Cu -4.86 0.42 8.37; Cu 2.35 -3.30 -8.83; Cu -2.45 -3.31 -8.84; Al -3.66 0.73 -9.10; Al 1.15 3.93 -9.01; Al -1.26 4.53 8.72; Al -1.25 -1.10 10.02; Al -1.25 2.09 9.87; Al 3.54 4.52 8.71; Al -3.65 3.92 -9.01; Cu 4.74 -3.30 -8.83; Al 1.15 -1.65 -10.38; Al 1.15 0.72 10.58; Al 3.55 -1.10 10.02; Al 3.55 2.09 9.88; Cu -0.05 -3.33 10.31; Cu -0.02 2.35 -10.63; Al -1.25 0.16 -10.98; Cu 2.36 -3.33 10.30; Cu -2.44 -3.33 10.30; Al -3.65 -1.65 -10.38; Cu 2.33 2.35 -10.63; Cu -2.47 2.35 -10.63; Al -3.65 0.72 10.58; Al 1.16 3.90 10.46; Al -1.25 4.56 -10.35; Al 3.55 0.16 -10.98; Al -1.25 -3.08 -11.10; Al -3.64 3.90 10.47; Cu 4.75 -3.33 10.30; Al 3.55 4.56 -10.35; Cu -4.82 2.35 -10.63; Al 1.16 -1.67 11.84; Al 3.55 -3.08 -11.10; Cu -0.02 2.35 12.10; Al -3.65 -1.67 11.84; Al -1.25 0.16 12.44; Cu 2.33 2.35 12.10; Cu -2.47 2.35 12.10; Cu -0.04 -1.33 -12.62; Al 1.15 1.00 -12.62; Al -1.24 4.55 11.82; Cu 2.35 -1.33 -12.62; Cu -2.45 -1.33 -12.62; Al 3.55 0.16 12.44; Al -1.25 2.84 -12.62; Al -1.25 -3.08 12.57; Al 3.55 4.55 11.82; Al 1.15 -3.58 -12.62; Al -3.65 1.00 -12.62; Cu -4.82 2.35 12.10; Al 1.15 3.99 -12.62; Al 3.55 2.84 -12.62; Al 3.55 -3.08 12.57; Cu 4.76 -1.33 -12.62; Al -3.65 -3.58 -12.62; Al -3.65 3.99 -12.62"}, "run_times": ["relaxations with the learned potential PET-MAD, which propose the guest's sites, 4 runs (96 to 168 atoms): 206 to 366 s each on 16 vCPUs (AMD EPYC).", "r²SCAN relaxation, 30 runs (96 to 169 atoms): 84 to 2,564 s each on 8 vCPUs (AMD EPYC, AMD EPYC 9755, Intel Xeon).", "r²SCAN single point, with a search for lower electronic states, in the DFT code, 2 runs (96 to 97 atoms): 355 to 375 s each on 8 vCPUs (AMD EPYC).", "PBEsol stresses of the perfect crystal, for its lattice, in the DFT code (6 atoms): 51 s on 16 vCPUs (AMD EPYC).", "PBEsol single point, with a search for lower electronic states, in the DFT code, 2 runs (96 to 97 atoms): 161 to 174 s each on 8 vCPUs (AMD EPYC).", "RPBE stresses of the perfect crystal, for its lattice, in the DFT code (6 atoms): 49 s on 16 vCPUs (AMD EPYC).", "RPBE single point, with a search for lower electronic states, in the DFT code, 2 runs (96 to 97 atoms): 190 to 208 s each on 8 vCPUs (AMD EPYC).", "r²SCAN single point, with a search for lower electronic states, in the DFT code, 8 runs (168 to 169 atoms): 636 to 1,075 s each on 16 vCPUs (AMD EPYC, Intel Xeon).", "PBEsol single point, with a search for lower electronic states, in the DFT code, 4 runs (168 to 169 atoms): 209 to 591 s each on 16 vCPUs (AMD EPYC, Intel Xeon).", "RPBE single point, with a search for lower electronic states, in the DFT code, 4 runs (168 to 169 atoms): 345 to 782 s each on 16 vCPUs (Intel Xeon).", "r²SCAN single point, with a search for lower electronic states, in the DFT code (169 atoms): 43 s on one H100.", "PBEsol single point, with a search for lower electronic states, in the DFT code (169 atoms): 30 s on one H100.", "RPBE single point, with a search for lower electronic states, in the DFT code (169 atoms): 26 s on one H100."]}